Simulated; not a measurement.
{"formula": "Zr2TiPd4Sb4", "space_group": "I-42m", "property": "quasiparticle band gap", "method": {"name": "G₀W₀ from r²SCAN with the DFT code's correction for the incomplete basis, without phonons or spin–orbit coupling, but for the values that name the coupling", "program": "The DFT code, with the basis correction from", "known_error": "In our tests on 28 compounds of Ti, V or Cr, G₀W₀ from r²SCAN with the basis correction and the self-energy's diagonal alone missed 9 measured band gaps by 0.3 eV on average (by 6% in the median) and by 0.9 at worst, and was too wide in 7 and too narrow in 2. It lay from 0.27 eV below to 2.61 eV above the 19 measured optical gaps, which excitons can lower, and differed from them by 32% in the median. Spin–orbit coupling was included in 24 of those tests."}, "notes": ["For the gap with spin–orbit coupling, each band edge is moved as the coupling moves it in r²SCAN.", "Coordinates of k are in the reciprocal axes of the conventional cell."], "values": {"band_gap_eV": 0.71, "gap_type": "indirect", "valence_top_at": "zone-boundary point k = (0.5, 0.5, 0)", "conduction_bottom_at": "zone-boundary point k = (0, 0, 1)", "least_direct_gap_eV": 1.0, "least_direct_gap_at": "Γ", "numerical_error_eV": 0.25, "quasiparticle_weight_at_valence_top": 0.76, "quasiparticle_weight_at_conduction_bottom": 0.76, "gap_between_the_same_states_in_r²SCAN_eV": 0.65, "gap_between_the_same_states_with_bare_exchange_eV": 3.8, "band_gap_with_spin_orbit_eV": 0.72, "least_direct_gap_with_spin_orbit_eV": 0.96}, "structure": {"cell": {"a": 6.287, "c": 12.426}, "sites": [["Zr", "4d", 0, 0.5, 0.25], ["Ti", "2a", 0, 0, 0], ["Pd", "8i", 0.2336, 0.2336, 0.1255], ["Sb", "4c", 0, 0.5, 0], ["Sb", "4e", 0, 0, 0.2634]], "relaxed_in": "r²SCAN", "starting_structure": "a calculated one from the Open Quantum Materials Database"}, "ground_state": {"method": "r²SCAN", "program": "dft", "energy_above_hull_meV_per_atom": 6, "band_gap_eV": 0.65, "band_gap_with_spin_orbit_eV": 0.65, "magnetic_order": "none"}, "notes_on_the_results": {"notes": ["On 64 k-points, with the screening and the empty bands cut off at 100 eV, G₀W₀'s gap is an unconverged 0.86 eV between the final edge states. Extrapolating the mesh, from 32 and 64 points, changes that by 0.00 eV. The DFT code's own correction for the incomplete basis, taken from two further runs on that finer mesh, one without it and one with it and with the program's own choice of bands and screening cutoff, changes it by −0.15 eV. The numerical error is about ±0.25 eV, mostly from the basis. The basis's share of that error isn't measured for this crystal, but is taken as 40% of the correction, and at least 0.25 eV.", "The compact d levels of Pd and Ti converge very slowly with the basis in GW, so where they form a band edge, the gap rests on the DFT code's correction for that basis, and may be off by a few tenths of an eV. Its accuracy isn't established for Pd and Ti, where the error may be larger.", "Spin–orbit coupling changes r²SCAN's gap by under 0.02 eV.", "As is usual, this G₀W₀ takes only the self-energy's diagonal, and linearises the quasiparticle equation. The weights Z are from the runs without the basis correction.", "The DFT code gives the quasiparticle levels and their correction for the basis, and our own scripts extrapolate them in k-points and interpolate them onto a denser mesh of k-points."]}, "run_times": {"this_property": ["G₀W₀@r²SCAN quasiparticle energies with their ground state, 2 runs (11 atoms, 642 bands, 100 eV screening cutoff): 23 s (32 k-points) and 1.9 min (4×4×4 k-mesh) on 16 vCPUs (Intel Xeon).", "r²SCAN single point with band energies, 2 runs (11 atoms, 5×5×5 k-mesh): 14 s (bands at 1 k-point) and 17 s (bands at 8 k-points) on 4 vCPUs (Intel Xeon).", "G₀W₀@r²SCAN quasiparticle energies without the basis correction, with their ground state (11 atoms, 4×4×4 k-mesh, 642 bands, 100 eV screening cutoff): 1.9 min on 4 vCPUs (Intel Xeon).", "G₀W₀@r²SCAN quasiparticle energies with the basis correction, with their ground state (11 atoms, 4×4×4 k-mesh, 426 bands, 100 eV screening cutoff): 2.2 min on 4 vCPUs (Intel Xeon).", "r²SCAN+SOC single point with band energies (11 atoms, 75 k-points, with a search for the band edges over many further k-points): 69 s on 16 vCPUs (Intel Xeon).", "Together these used 74 vCPU-minutes."]}}